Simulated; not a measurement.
{"formula": "Sr3Pt7Sn2", "space_group": "R-3m", "property": "relaxed structure and formation energy", "method": {"name": "r²SCAN", "program": "our DFT code", "known_error": "On alloys and other crystals with few anions or none in our tests, it missed measured formation enthalpies by 0.05 eV per atom and volumes by 1.5% on average. Its competing phases and elements may have used any of our builds. Put on one zero, their energies agreed within 0.13 meV per atom in nine of ten, but about one magnetic run in fifty ended in another state."}, "notes": ["A learned potential took the relaxation's first steps, and DFT finished it. No distortion of lower symmetry was looked for, except any that an order of spins or orbitals brings, so the crystal may be unstable against one.", "The values with spin–orbit coupling rest on a further run, with no atom moved. All the others leave it out. In our tests on six compounds, our DFT code and VASP differed by 0.01 eV per atom on average in the coupling's effect on the formation energy.", "The hull is built from a list of measured and predicted phases of these elements, in the same method. Most of those were relaxed by a learned potential and then loosely by DFT, which in a few left the potential's cell as it was.", "In our tests the cohesive energies of 22 transition metals missed by 0.4 eV per atom on average, and a compound carries its elements' errors in proportion.", "The states at the Fermi level are averaged over about 0.1 eV.", "A label such as Sr1 counts that element's sites, in the structure's order.", "The formation energy is relative to fcc Sr (ferromagnetic in r²SCAN, unlike the real metal; the moments lower that metal by about 8 meV per Sr atom), fcc Pt and grey Sn.", "Our list of phases has no other structure of this formula, so none was compared.", "r²SCAN puts grey tin, the reference for Sn, about 0.1 eV per atom too far below white tin, the metal (against the real difference in Mehl et al., arXiv:2010.07168). So a metal's formation energy can be about 0.1 eV too high for each Sn atom, as our fit to measured intermetallics also finds, with a wide scatter. That changes its energy above the hull only where elemental Sn is a competing phase."], "values": {"formation_energy_eV_per_atom": -0.799, "energy_above_hull_meV_per_atom": 73, "cohesive_energy_eV_per_atom": 5.1, "band_gap_eV": 0.0, "states_at_fermi_level_per_eV_per_atom": 0.34, "unenhanced_sommerfeld_coefficient_mJ_per_K2_per_mol_of_atoms": 0.8, "density_g_per_cm3": 12.54, "volume_Å3_per_atom": 20.59, "magnetic_order": "none", "formation_energy_with_spin_orbit_eV_per_atom": -0.763, "band_gap_with_spin_orbit_eV": 0.0, "states_at_fermi_level_with_spin_orbit_per_eV_per_atom": 0.35, "dimensions_of_bonding": 3, "is_polar": false, "nearest_neighbours_Å": {"Pt–Sn": 2.67, "Pt–Pt": 2.76, "Sr–Pt": 3.26, "Sr–Sn": 3.31}, "neighbours": {"Sr1": "6 Sn at 3.31 Å, 12 Pt at 3.57 Å and 2 Sr at 3.70 Å", "Sr2": "12 Pt (6 at 3.26, 3 at 3.33 and 3 at 3.37 Å) and 4 Sr (3 at 3.55 and 1 at 3.70 Å)", "Pt1": "6 Pt at 2.76 Å and 6 Sr at 3.37 Å [icosahedron]", "Pt2": "2 Sn at 2.67 and 2.72 Å, 5 Pt (1 at 2.76, 2 at 2.83 and 2 at 2.90 Å) and 5 Sr (2 at 3.26, 1 at 3.33 and 2 at 3.57 Å)", "Sn": "6 Pt (3 at 2.67 and 3 at 2.72 Å), 3 Sr at 3.31 Å and 3 Sn at 3.31 Å"}, "lowest_mixture_of_other_formulas": [{"formula": "SrPt2", "space_group": "Fd-3m", "share_of_atoms": 0.625, "formation_energy_eV_per_atom": -0.946, "structure_is_from": "the Materials Project"}, {"formula": "SrPt2Sn2", "space_group": "P2_1/m", "share_of_atoms": 0.208, "formation_energy_eV_per_atom": -0.862, "structure_is_from": "OQMD"}, {"formula": "PtSn", "space_group": "P6_3/mmc", "share_of_atoms": 0.167, "formation_energy_eV_per_atom": -0.607, "structure_is_from": "the Materials Project"}], "energy_above_that_mixture_meV_per_atom": 73}, "structure": {"cell": {"a": 5.725, "c": 26.108}, "sites": [["Sr", "3a", 0, 0, 0], ["Sr", "6c", 0, 0, 0.1416], ["Pt", "3b", 0, 0, 0.5], ["Pt", "18h", 0.1647, 0.8353, 0.4149], ["Sn", "6c", 0, 0, 0.3317]], "relaxed_in": "r²SCAN", "before_relaxation": {"source": "a calculated one from the Alexandria database", "space_group": "R-3m", "cell": {"a": 5.763, "c": 26.337}, "sites": [["Sr", "3a", 0, 0, 0], ["Sr", "6c", 0, 0, 0.1415], ["Pt", "3b", 0, 0, 0.5], ["Pt", "18h", 0.1654, 0.8346, 0.4153], ["Sn", "6c", 0, 0, 0.3321]]}}, "notes_on_the_results": {"notes": ["No lower state came from starting with parallel spins."]}, "run_times": {"relaxation_and_ground_state": ["The learned potential PET-MAD, first guess at the structure, which DFT may not use (12 atoms): 10 s on 4 vCPUs (Intel Xeon).", "Our DFT code, r²SCAN single point, 5 runs (12 atoms): from 8 s (196 k-points, light settings) to 16 s (392 k-points) on 4 vCPUs (AMD EPYC), summing to 62 s.", "Our DFT code, r²SCAN relaxation (12 atoms, 196 k-points, 5 steps): 9 s on 16 vCPUs (AMD EPYC).", "Our DFT code, r²SCAN single point with band energies (12 atoms, 196 k-points, bands at 98 k-points): 11 s on 16 vCPUs (AMD EPYC).", "Our DFT code, r²SCAN single point with density of states (12 atoms, 108 k-points, 864-point k-mesh for the density of states): 9 s on 16 vCPUs (AMD EPYC).", "Our DFT code, r²SCAN+SOC single point with density of states (12 atoms, 108 k-points, 864-point k-mesh for the density of states): 30 s on 16 vCPUs (AMD EPYC).", "Together these used 21 vCPU-minutes."]}}